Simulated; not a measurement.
{"formula": "Mg2In12Sn5", "space_group": "C2/m", "property": "orbital make-up of the electronic states", "method": {"name": "r²SCAN, with Löwdin's projections of the states", "program": "our DFT code", "known_error": "In our tests on 61 crystals, our DFT code and VASP agreed within 0.05 eV on a centre and 1 point on a share nine times in ten, but another choice of orbitals often changes a share by 10 to 60% of itself, and typically moves a centre by 0.1 eV, or by 0.3 for an early metal's d and 0.7 for a metal's p."}, "notes": ["Our DFT code projects the states on free atoms' orbitals, made orthogonal by Löwdin's method, and our own script averages over energy, so counts and shares are approximate.", "A shell's centre is the mean energy of the middle 80% of its filled states, over all its element's atoms, and its marks are the means around their 10% and 90% points. Its count includes its share of the bonds, so a formally empty shell has one too.", "Energies are from the Fermi level, and states are counted down to −17 eV. A shell may have gaps between its marks, so its centre is a mean and needn't be a level. Weight in a distant band can pull a mark far out, and the centre too.", "Densities of states are of both spins, and are converged to about 5%, except beside narrow peaks and in dips. Those at the Fermi level are averaged over about 0.1 eV, so beside a steep edge they take in its tail.", "The rest of the states lies in shells that aren't named, such as most elements' outer s, or in no orbital, as between the atoms. Most metals' empty p shells aren't projected on, so their neighbours' counts and shares take in part of that weight.", "These states are calculated without spin–orbit coupling, which would split In 5p and Sn 5p.", "The remaining notes are on the crystal's structure and ground state.", "r²SCAN puts grey tin, the reference for Sn, about 0.1 eV per atom too far below white tin, the metal (against the real difference in Mehl et al., arXiv:2010.07168). So a metal's formation energy can be about 0.1 eV too high for each Sn atom, as our fit to measured intermetallics also finds, with a wide scatter. That changes its energy above the hull only where elemental Sn is a competing phase."], "caution": "The crystal's structure or ground state is in some doubt; see the notes after the results.", "values": {"filled_shells": {"In 5s": {"electrons_per_atom": 1.3, "centre_eV": -5.07, "lower_mark_eV": -8.6, "upper_mark_eV": -1.4}, "In 5p": {"electrons_per_atom": 1.9, "centre_eV": -3.35, "lower_mark_eV": -8.0, "upper_mark_eV": -0.6}, "Sn 5s": {"electrons_per_atom": 1.5, "centre_eV": -6.79, "lower_mark_eV": -9.5, "upper_mark_eV": -2.1}, "Sn 5p": {"electrons_per_atom": 2.4, "centre_eV": -2.82, "lower_mark_eV": -7.1, "upper_mark_eV": -0.5}}, "states_at_the_fermi_level_per_eV_per_atom": 0.43, "mean_states_per_eV_per_atom_in_ranges_from_the_fermi_level": {"−1.5 to 0 eV": 0.46, "−0.3 to 0 eV": 0.44, "0 to 0.3 eV": 0.41, "0 to 1.5 eV": 0.47}, "shares_at_the_fermi_level_percent": {"In 5p": 49, "Sn 5p": 26, "In 5s": 15, "Sn 5s": 5, "the rest": 5}, "states_at_the_fermi_level_per_eV_per_atom_of_its_element": {"In 5s": 0.1, "In 5p": 0.34, "Sn 5s": 0.074, "Sn 5p": 0.43}}, "structure": {"cell": {"a": 18.589, "b": 9.091, "c": 6.077, "beta": 92.52}, "sites": [["Mg", "4g", 0, 0.1912, 0], ["In", "4i", 0.1293, 0, 0.1027], ["In", "4i", 0.489, 0, 0.7436], ["In", "8j", 0.1074, 0.2523, 0.6517], ["In", "8j", 0.153, 0.3207, 0.1888], ["Sn", "2c", 0, 0, 0.5], ["Sn", "4i", 0.2163, 0, 0.6616], ["Sn", "4i", 0.288, 0, 0.213]], "relaxed_in": "r²SCAN", "starting_structure": "a calculated one from the Alexandria database"}, "ground_state": {"method": "r²SCAN", "program": "our DFT code", "energy_above_hull_meV_per_atom": 92, "magnetic_order": "none"}, "notes_on_the_results": {"notes": ["Within 1.5 eV of the Fermi level the density of states, per eV and atom and averaged over about 0.1 eV, is highest (0.50) at the upper end of that range. Within 1.5 eV of the Fermi level it is lowest (0.40) at +0.15 eV.", "The remaining notes are on the crystal's structure and ground state.", "The crystal's relaxation moved far from the starting structure."]}, "run_times": {"this_property": ["Our DFT code, r²SCAN single point with density of states (19 atoms, 150 k-points, 704-point k-mesh for the density of states): 3.7 min on 16 vCPUs (Intel Xeon)."]}}